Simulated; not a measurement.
{"formula": "SnV2Cl6", "space_group": "C2/m", "property": "refractive index and optical absorption", "method": {"name": "r²SCAN+U+rVV10 by independent particles, moved to HSE06's gap, without excitons, local fields, phonons or spin–orbit coupling", "program": "dft", "known_error": "We have no test on magnets, and in our tests on 54 other crystals with direct gaps over 1.2 eV, it missed the refractive index measured below the gap by 3% on average."}, "notes": ["In a magnet one shift for all transitions is crude, and those within an ion's own shell, which colour many such crystals, are missing. Local fields would lower the index and the absorption most for light polarised perpendicular to its layers. In our tests on four layered semiconductors, that index less the one within the layers was 0.2 to 0.6 too high, so a large birefringence may be half the real one, and a small one many times too small or of the wrong sign.", "The onsets share the error of HSE06's gap. In our tests on 44 magnetic insulators of 3d metals, HSE06 missed the measured gap, mostly an edge of absorption, by 0.7 eV on average, and was usually too wide.", "Coordinates of k are in the reciprocal axes of the conventional cell.", "The remaining notes are on the crystal's structure and ground state.", "In our tests on five chlorides and bromides, the gap in r²SCAN with a U was up to 1.5 eV too narrow.", "r²SCAN+U+rVV10 can choose the wrong magnetic order, or give one to a crystal that really has none."], "structure": {"cell": {"a": 13.605, "b": 3.743, "c": 8.847, "beta": 101.32}, "sites": [["Sn", "2a", 0, 0, 0], ["V", "4i", 0.3249, 0, 0.6538], ["Cl", "4i", 0.0489, 0, 0.3283], ["Cl", "4i", 0.3015, 0, 0.367], ["Cl", "4i", 0.3429, 0, 0.9402]], "relaxed_in": "r²SCAN+U+rVV10 (U = 1 eV on V)", "starting_structure": "a calculated one from the Alexandria database"}, "values": {"refractive_index_at_long_wavelengths": 1.98, "electronic_permittivity": 3.93, "refractive_index_at_589_nm": 2.05, "refractive_index_at_589_nm_by_polarisation": {"at 37° from a": 1.97, "along b": 2.07, "at 48° from c": 2.11}, "birefringence_at_long_wavelengths": 0.124, "birefringence_at_589_nm": 0.135, "abbe_number": 19, "onset_of_direct_absorption_at_1_per_μm_eV": 3.11, "onset_above_band_gap_eV": 0.17, "onset_of_direct_absorption_at_10_per_μm_eV": 4.36, "direct_absorption_at_589_nm_per_μm": 0, "efficiency_of_an_ideal_solar_cell_0.5_μm_thick_by_direct_absorption_percent": 3.0}, "ground_state": {"method": "r²SCAN+U+rVV10", "program": "dft", "energy_above_hull_meV_per_atom": 61, "magnetic_order": "antiferromagnetic"}, "notes_on_the_results": {"notes": ["Every transition is moved up by 0.67 eV, which makes the least direct gap 3.10 eV, as in HSE06. The band gap in HSE06 is 2.93 eV, and without phonons nothing is absorbed between the two.", "The transition across r²SCAN+U+rVV10's least direct gap, at a point near k = (0.02, 0.42, 0.49), is weak: its Kane energy 2|p|²/m is 0.07 eV, as a mean over polarisations. The first transition at that point whose mean Kane energy is 1 eV or more lies 3.00 eV higher.", "The polarisations' onsets lie close together: their spread, from where one reaches 1 per μm to where all do, is 0.03 eV.", "Up to 10 eV, the mean ε₂, smoothed by 0.1 eV, has peaks of 2.0 at 4.6 eV, 2.7 at 5.4 eV, 5.1 at 7.0 eV and 6.1 at 8.0 eV.", "Sunlight (AM1.5G) offers 2.3 mA/cm² above the band gap of 2.93 eV, of which a film 500 nm thick on a mirror, with no reflection at its front, absorbs 1.3 by direct transitions. With only the radiative loss of a perfect absorber with that gap, a film's efficiency would be 3.0%."]}, "run_times": {"this_property": ["HSE06 single point with band energies (9 atoms, 36 k-points, bands at 5 k-points, spin-polarised): 39 s on 16 vCPUs (Intel Xeon).", "r²SCAN+U+rVV10 single point with independent-particle optics (9 atoms, 200 k-points, 100-point k-mesh for the optics, 92 bands, k·p interpolation between the k-points, spin-polarised): 62 s on 16 vCPUs (Intel Xeon).", "r²SCAN+U+rVV10 single point with independent-particle optics (9 atoms, 200 k-points, 1 k-point for the optics, 27 empty bands, spin-polarised): 75 s on 16 vCPUs (Intel Xeon).", "Together these used 47 vCPU-minutes."]}}